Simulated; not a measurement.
{"material": "amorphous SiO₂/largely crystalline HfO₂ with an oxide layer of 75% Rb and 25% Ti", "family": "dipole layers between amorphous silica and largely crystalline hafnia", "design": {"dopant": "Ti", "codopant": "Rb", "share": 75}, "added_cations_1e14_per_cm2": {"Rb": 5.44, "Ti": 1.81}, "method": "Learned potentials made this structure. NEP89 quenched the two films, and PET-MAD relaxed them, and then, with every mass set to 25 u, melted the middle of the stack at 5000 K, held it at 3200 K for 4.5 ps, cooled it to 1400 K in 9 ps and then to 100 K, and relaxed it. r²SCAN at 500 eV (PAW, Γ point, dipole correction) then relaxed it for up to 12 steps, towards 0.12 eV/Å. Atoms tagged 0 stayed where the potentials put them, and those tagged 2 moved as one body. The undoped stacks' and crystalline oxides' values were calculated beforehand in the DFT code, with the same PAW files. A threshold shift is the vacuum step of a blank, which is the same stack with a layer of HfO₂, less this stack's.", "check_against_measurements": "This method missed its check: for six elements, differences between mean shifts were 0.32 V off, where 0.25 was allowed and predicting no change gives 0.44. That supports a large change's direction, and not its size. The other quantities are unchecked. No measured shift was compared for Rb. Measured with Ti alone, in other stacks: about +0.25 V for 1 nm of its oxide (Maeng et al., Applied Physics Letters 96, 082905, 2010).", "limits": "There is no silicon channel, gate metal or fixed charge, and the layer was put at the interface by hand. The potentials have no explicit long-range electrostatics. PET-MAD's energies favour large dipoles more than r²SCAN's do, so it probably exaggerates differences between layers. The slab's free faces can set its gap. The melt's height is fixed by an assumed volume for each oxide, which the added thickness mostly repeats.", "note": "This is one small glass. Its step scatters from glass to glass by 0.6 to 1.2 V, depending on the layer, so only the mean of many is a prediction. A state's shares are as the DFT code divides it among the atoms, and another division would give other shares.", "zero_of_the_shifts": "The blank only adds HfO₂ to HfO₂, which should shift nothing, yet its vacuum step lies 0.26 ± 0.05 V from that of the stack with no layer, for an unknown cause. So the zero of these shifts is unsure by about that much, and those from the blank were mostly more negative than the measured ones.", "threshold_shift_of_all_cells_V": {"mean": -1.564, "standard_error": 0.106, "cells": 126, "mean_from_the_stack_with_no_layer": -1.302}, "r2SCAN": {"vacuum_step_hafnia_less_silica_eV": -0.542, "slab_gap_eV": 3.49, "highest_filled_state_shares": {"O": 0.94, "Si": 0.06, "Hf": 0.0, "Rb": 0.01, "Ti": 0.0}, "lowest_empty_state_shares": {"O": 0.23, "Si": 0.0, "Hf": 0.06, "Rb": 0.0, "Ti": 0.7}, "threshold_shift_V": -1.299, "largest_force_left_eV_per_angstrom": 0.112, "dopants": {"Rb": {"effective_coordination_number": 5.9, "oxygen_bond_angstrom": 2.99, "share_of_its_oxygens_on_Si": 0.47, "share_of_its_oxygens_on_Hf": 0.56}, "Ti": {"effective_coordination_number": 4.32, "oxygen_bond_angstrom": 1.846, "share_of_its_oxygens_on_Si": 0.22, "share_of_its_oxygens_on_Hf": 0.67}}, "Si_O_Si_bridges": 45, "oxygens_on_one_Si": 6, "O_O_bonds": 0}, "structure_from_the_learned_potentials": {"cell_angstrom": [10.5, 10.5, 30.0], "elements": "O Si O Si O O Si Si O Si O Si O O O O Si O O O O Si Si O O O Si O O O O O Si O O O O Si O O O O Si O O Si Si Si O O O Si O O Si O O O O O O Si Si O O O O O Si Si Si Si O Hf O O Hf O O O Hf Hf O O O Hf O Hf O Hf O O Hf O O O O Hf O O O O O Hf Hf O O Hf Hf O O Hf Hf O Hf O O Hf O O O O O O O O Hf O Hf O Hf O O O O O O Hf O O O Hf Hf Hf O Rb O Ti Rb O O Rb Ti O Rb Rb O Rb O", "tags": "001110000111110001010111100110010101011101101011111100110110000000000011112222222112121111212222121111112121222222222121111222211122121211112111111111111111111", "positions_angstrom": [[10.264, 2.8, 5.731], [2.263, 7.018, 7.276], [3.962, 6.252, 15.41], [6.986, 10.44, 12.472], [2.756, 6.097, 11.242], [3.798, 2.827, 8.521], [10.419, 5.594, 7.771], [8.931, 3.667, 6.24], [3.517, 6.931, 6.273], [4.678, 6.886, 14.143], [4.616, 1.15, 10.434], [3.748, 2.496, 10.124], [7.652, 3.98, 11.402], [3.928, 8.517, 10.967], [2.628, 7.058, 8.856], [5.298, 7.05, 8.097], [6.586, 6.3, 8.689], [7.953, 9.896, 13.551], [7.691, 7.498, 8.754], [8.958, 6.3, 10.689], [1.378, 5.684, 7.093], [1.752, 1.03, 11.887], [4.042, 9.349, 12.402], [9.268, 2.388, 10.241], [0.526, 0.188, 11.258], [4.754, 1.205, 6.579], [3.985, 2.627, 6.916], [6.851, 10.063, 10.859], [1.208, 1.879, 13.138], [5.816, 10.239, 8.55], [1.142, 0.468, 6.362], [3.835, 8.198, 13.561], [9.658, 3.0, 8.802], [2.81, 10.428, 12.5], [2.437, 2.69, 6.368], [4.69, 5.718, 12.935], [10.167, 6.987, 8.548], [7.621, 5.576, 11.301], [6.851, 1.97, 9.707], [5.356, 10.199, 12.824], [7.506, 3.908, 5.454], [1.369, 8.25, 10.804], [6.041, 0.57, 9.884], [3.308, 9.922, 7.672], [2.313, 2.032, 10.736], [5.055, 7.336, 6.509], [0.481, 9.482, 10.203], [9.052, 7.469, 9.579], [6.405, 5.862, 10.241], [7.39, 1.597, 12.258], [9.47, 8.914, 10.146], [3.578, 4.938, 12.028], [1.452, 8.335, 6.768], [1.031, 9.946, 8.768], [2.756, 7.492, 10.412], [4.191, 3.833, 10.978], [5.306, 8.948, 6.286], [2.619, 4.129, 13.046], [6.154, 7.285, 14.641], [5.923, 6.235, 5.644], [10.247, 4.506, 8.954], [1.723, 9.815, 7.346], [6.281, 4.722, 6.215], [6.855, 5.044, 7.704], [4.933, 3.802, 6.287], [8.547, 2.899, 7.623], [9.44, 5.187, 6.55], [0.447, 2.175, 8.216], [0.943, 2.064, 6.647], [4.836, 10.209, 7.244], [1.38, 3.375, 13.856], [7.791, 2.462, 10.939], [5.489, 0.091, 18.78], [3.66, 6.558, 17.367], [0.544, 6.431, 24.483], [0.538, 8.873, 24.544], [9.293, 2.485, 24.122], [2.289, 6.48, 22.524], [4.039, 6.43, 24.481], [2.29, 1.233, 22.54], [2.289, 7.726, 24.113], [1.914, 3.983, 17.056], [7.139, 4.481, 15.05], [9.29, 9.205, 22.731], [7.372, 7.985, 20.277], [5.792, 2.485, 24.122], [3.951, 0.05, 20.888], [5.681, 1.296, 20.33], [0.25, 8.498, 17.137], [2.25, 6.644, 20.371], [5.787, 6.484, 22.523], [0.055, 4.193, 13.916], [0.542, 5.068, 23.006], [2.29, 3.951, 22.725], [7.541, 8.873, 24.546], [0.541, 3.63, 24.54], [6.024, 2.966, 19.304], [9.29, 7.729, 24.114], [3.85, 2.533, 20.476], [7.524, 0.523, 20.861], [4.142, 7.852, 20.467], [2.561, 5.316, 18.907], [2.296, 10.49, 18.763], [8.995, 6.867, 20.446], [4.04, 10.319, 23.022], [0.605, 10.466, 20.866], [9.293, 6.481, 22.527], [9.375, 1.178, 20.38], [7.542, 10.321, 23.024], [5.792, 3.955, 22.727], [7.542, 1.188, 24.499], [2.291, 2.483, 24.122], [0.54, 10.32, 23.023], [9.294, 3.951, 22.723], [7.544, 5.067, 23.004], [0.544, 1.186, 24.499], [4.039, 8.871, 24.542], [5.855, 6.707, 20.464], [4.042, 1.185, 24.498], [1.725, 2.743, 18.7], [4.114, 5.303, 20.925], [5.297, 5.916, 18.645], [0.491, 5.249, 20.751], [5.792, 9.209, 22.735], [7.544, 3.63, 24.537], [5.791, 1.237, 22.54], [5.79, 7.727, 24.113], [0.591, 2.482, 20.89], [10.346, 6.562, 16.98], [0.049, 4.507, 17.753], [4.04, 5.067, 23.005], [2.29, 9.206, 22.731], [7.53, 5.443, 20.865], [9.291, 1.232, 22.541], [0.411, 7.8, 20.343], [7.539, 6.432, 24.477], [1.753, 5.979, 16.512], [2.222, 1.385, 20.381], [9.59, 0.023, 18.761], [3.923, 4.072, 17.257], [4.04, 3.628, 24.538], [4.36, 4.066, 19.263], [0.624, 9.276, 18.949], [3.978, 9.328, 19.072], [9.095, 6.606, 18.517], [2.342, 10.103, 15.651], [4.483, 8.368, 17.36], [7.558, 6.062, 14.572], [7.416, 9.087, 17.13], [7.657, 6.184, 12.754], [9.129, 2.955, 19.477], [0.179, 6.775, 13.054], [0.238, 3.765, 19.569], [9.066, 6.599, 15.501], [8.907, 2.042, 14.587], [4.852, 3.189, 14.767], [1.954, 2.944, 15.346], [7.631, 4.334, 17.741], [2.368, 7.838, 18.68]]}, "structure_after_r2SCAN": {"cell_angstrom": [10.5, 10.5, 30.0], "elements": "O Si O Si O O Si Si O Si O Si O O O O Si O O O O Si Si O O O Si O O O O O Si O O O O Si O O O O Si O O Si Si Si O O O Si O O Si O O O O O O Si Si O O O O O Si Si Si Si O Hf O O Hf O O O Hf Hf O O O Hf O Hf O Hf O O Hf O O O O Hf O O O O O Hf Hf O O Hf Hf O O Hf Hf O Hf O O Hf O O O O O O O O Hf O Hf O Hf O O O O O O Hf O O O Hf Hf Hf O Rb O Ti Rb O O Rb Ti O Rb Rb O Rb O", "tags": "001110000111110001010111100110010101011101101011111100110110000000000011112222222112121111212222121111112121222222222121111222211122121211112111111111111111111", "positions_angstrom": [[10.264, 2.8, 5.731], [2.263, 7.018, 7.276], [3.35, 6.375, 15.43], [6.973, 10.37, 12.44], [2.643, 6.065, 11.223], [3.798, 2.827, 8.521], [10.419, 5.594, 7.771], [8.931, 3.667, 6.24], [3.517, 6.931, 6.273], [4.272, 6.875, 14.237], [4.608, 1.167, 10.434], [3.709, 2.493, 10.128], [7.608, 3.96, 11.422], [3.901, 8.464, 10.968], [2.628, 7.058, 8.856], [5.298, 7.05, 8.097], [6.586, 6.3, 8.689], [7.963, 9.774, 13.466], [7.691, 7.498, 8.754], [8.89, 6.29, 10.72], [1.378, 5.684, 7.093], [1.706, 1.018, 11.847], [3.988, 9.326, 12.39], [9.262, 2.396, 10.241], [0.473, 0.173, 11.243], [4.754, 1.205, 6.579], [3.985, 2.627, 6.916], [6.817, 10.03, 10.828], [1.163, 1.819, 13.13], [5.816, 10.239, 8.55], [1.142, 0.468, 6.362], [3.618, 8.224, 13.55], [9.658, 3.0, 8.802], [2.795, 10.446, 12.427], [2.437, 2.69, 6.368], [4.4, 5.671, 13.082], [10.167, 6.987, 8.548], [7.536, 5.55, 11.294], [6.856, 1.961, 9.709], [5.343, 10.099, 12.81], [7.506, 3.908, 5.454], [1.329, 8.238, 10.799], [6.03, 0.576, 9.885], [3.308, 9.922, 7.672], [2.259, 2.003, 10.682], [5.055, 7.336, 6.509], [0.453, 9.469, 10.189], [9.042, 7.444, 9.592], [6.352, 5.818, 10.206], [7.383, 1.53, 12.237], [9.445, 8.901, 10.131], [3.374, 4.899, 12.072], [1.452, 8.335, 6.768], [1.031, 9.946, 8.768], [2.709, 7.467, 10.42], [4.068, 3.813, 11.05], [5.306, 8.948, 6.286], [2.337, 4.13, 13.044], [5.737, 7.173, 14.833], [5.923, 6.235, 5.644], [10.247, 4.506, 8.954], [1.723, 9.815, 7.346], [6.281, 4.722, 6.215], [6.855, 5.044, 7.704], [4.933, 3.802, 6.287], [8.547, 2.899, 7.623], [9.44, 5.187, 6.55], [0.447, 2.175, 8.216], [0.943, 2.064, 6.647], [4.836, 10.209, 7.244], [0.986, 3.385, 13.665], [7.79, 2.444, 10.954], [4.512, 0.295, 18.735], [2.821, 6.744, 17.339], [-0.441, 6.643, 24.45], [-0.446, 9.085, 24.512], [8.309, 2.697, 24.089], [1.305, 6.692, 22.492], [3.054, 6.642, 24.449], [1.306, 1.445, 22.508], [1.305, 7.938, 24.081], [1.083, 4.134, 17.032], [6.701, 4.376, 14.956], [8.305, 9.417, 22.698], [6.453, 8.178, 20.208], [4.808, 2.697, 24.089], [2.967, 0.246, 20.846], [4.716, 1.477, 20.31], [-0.647, 8.718, 17.097], [1.307, 6.813, 20.329], [4.802, 6.696, 22.491], [-0.362, 4.085, 13.333], [-0.442, 5.28, 22.973], [1.306, 4.163, 22.692], [6.557, 9.085, 24.514], [-0.444, 3.842, 24.508], [5.128, 3.157, 19.347], [8.306, 7.941, 24.082], [2.889, 2.732, 20.445], [6.551, 0.709, 20.83], [3.199, 8.065, 20.413], [1.657, 5.482, 18.869], [1.319, 10.684, 18.732], [8.061, 7.03, 20.393], [3.056, 10.532, 22.99], [-0.366, 10.68, 20.829], [8.309, 6.693, 22.495], [8.398, 1.373, 20.344], [6.557, 10.533, 22.992], [4.808, 4.168, 22.694], [6.557, 1.4, 24.466], [1.307, 2.695, 24.09], [-0.444, 10.532, 22.99], [8.31, 4.163, 22.69], [6.56, 5.279, 22.971], [-0.44, 1.398, 24.466], [3.054, 9.083, 24.51], [4.92, 6.945, 20.453], [3.057, 1.397, 24.465], [0.776, 2.897, 18.663], [3.151, 5.525, 20.899], [4.398, 6.134, 18.628], [-0.485, 5.447, 20.684], [4.807, 9.421, 22.702], [6.56, 3.842, 24.504], [4.807, 1.449, 22.508], [4.805, 7.939, 24.081], [-0.38, 2.693, 20.857], [9.6, 6.744, 17.017], [-0.786, 4.697, 17.685], [3.056, 5.279, 22.973], [1.305, 9.418, 22.699], [6.559, 5.647, 20.824], [8.307, 1.444, 22.509], [-0.551, 7.996, 20.319], [6.554, 6.645, 24.444], [0.992, 6.149, 16.443], [1.254, 1.585, 20.35], [8.59, 0.175, 18.761], [3.071, 4.188, 17.292], [3.056, 3.84, 24.506], [3.473, 4.259, 19.288], [-0.338, 9.475, 18.929], [2.998, 9.542, 19.029], [8.204, 6.779, 18.454], [1.448, 10.01, 15.422], [3.493, 8.6, 17.284], [7.112, 5.972, 14.495], [6.519, 9.157, 17.251], [7.344, 6.232, 12.702], [8.199, 3.11, 19.356], [-0.097, 6.806, 13.131], [-0.702, 3.934, 19.508], [8.601, 6.538, 15.393], [8.534, 2.206, 14.676], [4.264, 3.184, 15.027], [1.198, 3.158, 15.288], [6.687, 4.569, 17.714], [1.406, 8.006, 18.661]]}, "run_times": ["melt and quench of 2 cells with the learned potential PET-MAD, 64 runs (159 atoms): 2,963 to 5,869 s each on 4 vCPUs (AMD EPYC, Intel Xeon).", "r²SCAN relaxation, 126 runs (159 atoms): 98 to 1,283 s each on 16 vCPUs (AMD EPYC, Intel Xeon).", "HSE06 single point, 4 runs (159 atoms): 597 to 708 s each on 16 vCPUs (AMD EPYC)."]}